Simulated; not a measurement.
{"formula": "Ag2MgSnS4", "space_group": "I-4", "property": "point defect", "of": {"defect": "S vacancy"}, "method": {"name": "HSE06 supercell at one k-point, with the atoms held where r²SCAN left them after a search in PBEsol, and corrected for its size", "program": "VASP 6.6.1, with our DFT code for the band gap and the permittivities, and pydefect 0.10.1 for the correction", "known_error": "Seven anion vacancies' levels were 0.5 eV from measured ones on average."}, "notes": ["Charges from +2 to 0 were calculated, in a supercell of 48 atoms whose images lie 10.8 Å apart. There, at one mean-value k-point, away from Γ, VASP relaxed seven defect structures with PBEsol, and then, with r²SCAN, the best at each charge that the defect held. A relaxation stops, often at its first step in the second functional, once it is predicted to gain under 4 meV more in the first or 8 meV in the second, and that gain is counted. One that runs out of steps may have up to 50 meV left. The size correction (after Kumagai and Oba) uses a static permittivity of 8.4.", "VASP then ran HSE06 on four of the defect's structures and on the perfect cell, with the atoms held. Those are the states that were stable in r²SCAN or might become so, and the hybrid hasn't tested any other charge. The valence-band top is the perfect cell's highest level, moved by r²SCAN's step from its k-point to the true top, and the gap of 1.9 eV is HSE06's by our DFT code. These values leave out spin–orbit coupling, which hardly changes the ground state's gap.", "Only the nearest neighbours are listed, so longer bonds may be left out.", "The remaining notes are on the crystal's structure and ground state.", "r²SCAN puts Cu's and Ag's filled d levels too high, so such a compound's gap is typically 0.6 to 1.1 eV too narrow, and can close."], "caution": "Some of these results are doubtful; see the notes after them.", "structure": {"cell": {"a": 5.84, "c": 11.214}, "sites": [["Ag", "2a", 0, 0, 0], ["Ag", "2c", 0, 0.5, 0.25], ["Mg", "2b", 0, 0, 0.5], ["Sn", "2d", 0, 0.5, 0.75], ["S", "8g", 0.2306, 0.254, 0.6254]], "relaxed_in": "r²SCAN", "starting_structure": "a calculated one from the Alexandria database"}, "values": {"host_band_gap_eV": 1.93, "stable_charges": [2, 1, 0], "further_charges_may_be_stable": true, "transition_levels": [{"charges": "+2/+1", "above_valence_band_eV": 0.48, "below_conduction_band_eV": 1.44}, {"charges": "+1/0", "above_valence_band_eV": 0.5, "below_conduction_band_eV": 1.43}]}, "ground_state": {"method": "r²SCAN", "program": "our DFT code", "energy_above_hull_meV_per_atom": 5, "magnetic_order": "none"}, "notes_on_the_results": {"notes": ["As the Fermi level rises through the gap, the defect's charge goes from +2 to +1, then 0. (+2/+1) lies 0.48 eV above the valence-band top and 1.44 eV below the conduction-band bottom. (+1/0) lies 0.50 eV above the valence-band top and 1.43 eV below the conduction-band bottom. No negative state was found to be stable in the gap.", "Counting from the valence-band top, the study from r²SCAN's energies, in the same gap, has (+2/+1) at 0.42 eV; (+1/0) at 0.52 eV.", "At a charge of +2, one Sn atom nearby moves 1.0 Å away from the site, and then has 3 S at 2.37 Å. At a charge of +1, with one unpaired electron and 67% of the atoms' spin on one Sn and two S, its nearest Sn (at first 2.41 Å away) moves about 0.15 Å inwards, its nearest Mg (at first 2.45 Å away) moves about 0.65 Å outwards, and its 2 nearest Ag (at first 2.56 Å away) move about 0.65 Å outwards. At a charge of 0, its nearest Sn (at first 2.41 Å away) moves about 0.6 Å inwards, its nearest Mg (at first 2.45 Å away) moves about 0.2 Å outwards, and its 2 nearest Ag (at first 2.56 Å away) move about 0.6 Å outwards.", "No run was made at a negative charge, since the search stops where PBEsol shows no level of the defect's own for more electrons, so such a state isn't ruled out.", "The charge +1 is stable by only 0.01 eV, which is within this method's error, so it may not be stable at all."]}, "run_times": {"this_property": ["Our DFT code, r²SCAN single point (8 atoms, 4×4×4 k-mesh): 9 s on 4 vCPUs (Intel Xeon).", "Our DFT code, HSE06 single point (8 atoms, 75 k-points): 37 s on 16 vCPUs (AMD EPYC).", "Our DFT code, r²SCAN single point with band energies (8 atoms, 5×5×5 k-mesh, bands at 4 k-points): 8 s on 4 vCPUs (AMD EPYC).", "Our DFT code, r²SCAN DFPT Γ-point phonons, permittivity and Born charges with their ground state (8 atoms, 128 k-points, further k-points of its own for the field's response): 54 s on 16 vCPUs (AMD EPYC).", "pydefect, finite-size charge corrections, 15 runs: 2 to 4 s each on 4 vCPUs, summing to 41 s.", "Its runs, timed or not, include those on the perfect crystal, and the semilocal search for the defect's structures."]}}